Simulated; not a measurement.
{"formula": "PbO", "space_group": "Pbcm", "property": "point defect", "of": {"defect": "Cl on O's site"}, "method": {"name": "HSE06 supercell at one k-point, with the atoms held where r²SCAN+rVV10 left them after a search in PBEsol, and corrected for its size", "program": "VASP 6.6.1, with our DFT code for the band gap and the permittivities, and pydefect 0.10.1 for the correction", "known_error": "Twenty donors' levels were 0.13 eV from measured ones on average, but the eight deeper than 0.1 eV were 0.3 off and the worst 1.2."}, "notes": ["Only the nearest neighbours are listed, so longer bonds may be left out.", "A shallow level's depth isn't the hybrid's own, since the model takes its mass and permittivity from the study in r²SCAN. In such a compound of Pb, HSE06's gap may be too wide as well as too narrow, and the levels' depths err with it.", "The remaining notes are on the crystal's structure and ground state.", "The crystal's relaxation began in space group Pca2_1 with 8 atoms in the primitive cell, and ended within 0.03 Å of the higher symmetry of space group Pbcm.", "The gap in r²SCAN+rVV10 is typically 20 to 30% too narrow, by our tests.", "With spin–orbit coupling a gap in r²SCAN+rVV10 is usually too narrow, so it needn't be nearer the real one than the gap without."], "values": {"host_band_gap_eV": 2.96, "stable_charges": [1, 0], "transition_levels": [{"charges": "+1/0", "above_valence_band_eV": 2.96, "below_conduction_band_eV": 0.0, "kind": "shallow donor"}]}, "structure": {"cell": {"a": 5.93, "b": 5.508, "c": 4.706}, "sites": [["Pb", "4d", 0.2298, 0.0109, 0.25], ["O", "4d", 0.1329, 0.407, 0.25]], "relaxed_in": "r²SCAN+rVV10", "starting_structure": "a calculated one from the Materials Project"}, "ground_state": {"method": "r²SCAN+rVV10", "program": "our DFT code", "energy_above_hull_meV_per_atom": 0, "magnetic_order": "none"}, "notes_on_the_results": {"notes": ["Charges from +1 to −1 were calculated, in a supercell of 64 atoms whose images lie 11.1 Å apart. There, at one mean-value k-point, away from Γ, VASP relaxed eleven defect structures with PBEsol, and then, with r²SCAN+rVV10, the best at each charge that the defect held. A relaxation stops, often at its first step in the second functional, once it is predicted to gain under 4 meV more in the first or 8 meV in the second, and that gain is counted. One that runs out of steps may have up to 50 meV left. The size correction (after Kumagai and Oba) uses a static permittivity of 9 to over 200 by axis.", "VASP then ran HSE06 on three of the defect's structures and on the perfect cell, with the atoms held. Those are the states that were stable in r²SCAN or might become so, and the hybrid hasn't tested any other charge. The valence-band top is the perfect cell's highest level, moved by r²SCAN's step from its k-point to the true top, and the gap of 3.0 eV is HSE06's by our DFT code. These values leave out spin–orbit coupling, which narrows the ground state's gap by 0.12 eV.", "As the Fermi level rises through the gap, the defect's charge goes from +1 to 0. (+1/0) is shallow: no deeper state of its electron was found, and a hydrogen-like model with a calculated band mass of 0.34 free-electron masses binds it by under 0.01 eV. No negative state was found to be stable in the gap (though the crossing (+1/−1) lies only 0.14 eV inside the conduction band).", "Counting from the valence-band top, the study from r²SCAN+rVV10's energies, in the same gap, has (+1/0) shallow, under 0.01 eV from the conduction-band bottom by a hydrogen-like model.", "At a charge of +1, it has 5 Pb at 2.76 to 3.17 Å and 5 O at 3.07 to 3.33 Å, where O had 4 Pb at 2.23 to 2.46 Å and 5 O at 2.92 to 3.17 Å, and lies 0.5 Å off the site."]}, "run_times": {"this_property": ["Our DFT code, r²SCAN single point, 2 runs (8 atoms): 5 s (72 k-points) and 8 s (240 k-points) on 4 vCPUs (AMD EPYC 9R45).", "Our DFT code, r²SCAN single point with band energies, 4 runs (8 atoms): from 6 s (72 k-points, bands at 15 k-points) to 11 s (72 k-points, bands at 91 k-points) on 4 vCPUs, summing to 37 s.", "Our DFT code, r²SCAN single point with band energies (8 atoms, 72 k-points, bands at 49 k-points): 4 s on 16 vCPUs (AMD EPYC).", "Our DFT code, HSE06 single point with band energies (8 atoms, 64 k-points, bands at 5 k-points): 53 s on 16 vCPUs (AMD EPYC).", "Our DFT code, r²SCAN DFPT Γ-point phonons, permittivity and Born charges with their ground state (8 atoms, 96 k-points, further k-points of its own for the field's response): 1.8 min on 4 vCPUs (Intel Xeon Platinum 8375C).", "Our DFT code, r²SCAN DFPT Γ-point phonons with their ground state (8 atoms, 384 k-points): 72 s on 4 vCPUs (AMD EPYC 9R45).", "pydefect, finite-size charge corrections, 12 runs: 2 to 4 s each on 4 vCPUs, summing to 38 s.", "Its runs, timed or not, include those on the perfect crystal, and the semilocal search for the defect's structures."]}}